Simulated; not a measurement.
{"formula": "C6H8BKN4", "space_group": "Cmc2_1", "property": "Bader charges", "method": {"name": "r²SCAN+rVV10, with Bader's analysis of the density", "program": "our DFT code", "known_error": "In our tests on over 100 crystals, our DFT code's and VASP's mean charges of an element differed by 0.01 e in the median, and by about 0.3 e at most, in perchlorates, where our DFT code's match a calculation with all the electrons."}, "notes": ["Sites are numbered by element in the order of the structure's list, and are given only where an element's atoms differ by 0.05 e or more.", "A Bader charge is not an oxidation state: in a salt it's usually smaller, and in an alloy it also counts how the atoms share the space.", "Our own script averages the atoms' charges, and gives any maximum of the density on a bond between two like atoms of a non-metal or metalloid to those atoms.", "The remaining notes are on the crystal's structure and ground state.", "The gap in r²SCAN+rVV10 is typically 20 to 30% too narrow, by our tests."], "values": {"mean_charges_e": {"K": 0.86, "B": 2.08, "C": 0.26, "N": -0.93, "H": -0.1}, "charges_of_unlike_sites_e": {"C1": 0.4, "C2": 0.46, "C3": -0.07, "N1": -1.07, "N2": -0.8, "H1": -0.65, "H2": -0.64, "H3": 0.11, "H4": 0.08, "H5": 0.07}, "mean_basin_volumes_Å3": {"K": 19.6, "B": 2.4, "C": 11.6, "N": 12.9, "H": 7.7}}, "structure": {"cell": {"a": 16.844, "b": 5.745, "c": 8.62}, "sites": [["K", "4a", 0, 0.0418, -0.0046], ["B", "4a", 0, 0.4872, 0.2285], ["C", "8b", 0.1271, 0.434, 0.8969], ["C", "8b", 0.161, 0.1023, 0.7881], ["C", "8b", 0.1828, 0.2571, 0.9065], ["N", "8b", 0.0759, 0.3821, 0.7812], ["N", "8b", 0.0966, 0.1778, 0.7126], ["H", "4a", 0, 0.2953, 0.2868], ["H", "4a", 0, 0.4811, 0.0885], ["H", "8b", 0.12, 0.4101, 0.4655], ["H", "8b", 0.189, 0.059, 0.2539], ["H", "8b", 0.2322, 0.2453, 0.9856]], "relaxed_in": "r²SCAN+rVV10", "starting_structure": "a measured one from the Crystallography Open Database"}, "ground_state": {"method": "r²SCAN+rVV10", "program": "our DFT code", "energy_above_hull_meV_per_atom": 253, "magnetic_order": "none"}, "notes_on_the_results": {"notes": ["The remaining notes are on the crystal's structure and ground state.", "Its volume ends 5% smaller than in the measured structure from which it began. The calculation leaves out thermal and zero-point expansion."]}, "run_times": {"this_property": ["Our DFT code, r²SCAN+rVV10 single point with Bader charges (40 atoms, 120 k-points): 26 s on 16 vCPUs (AMD EPYC)."]}}